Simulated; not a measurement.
{"formula": "Mo2CrSi", "space_group": "P4_2/mmc", "property": "optical response and colour of a metal", "method": {"name": "r²SCAN", "program": "dft", "known_error": "In our tests on 21 metals, its reflectance near 633 nm missed the measured one by 4 percentage points in the median, but by 19 to 28 in copper, TiN and AuAl₂, and in an earlier test by 38 in VN."}, "notes": ["The spectrum is that of independent particles, without local fields or spin–orbit coupling. The free electrons' damping isn't calculated, but taken as 0.1 eV. The transitions between bands are smeared by 0.1 eV, and their lifetimes, which would smooth peaks and dips, are left out.", "A reflectance is a flat surface's at normal incidence, and the colour is that of its mirror reflection in daylight. They and ε are means over polarisations. The film is free-standing and has that mean ε, and the sunlight is AM1.5G. The sphere is far smaller than the wavelength, and a value for a range is a mean over photon energy.", "These are the figures of the magnetic order that is given, and can change much with that order. The plasma energy and colour can be far off if the moments are false.", "The lowest plasmon is taken as the first energy at which ε₁ rises through zero with an ε₂ under 2, or under 5 if that zero is sharp. The strongest peak of energy loss can lie far higher. Over 8 eV ε₁ often grazes zero, so the plasmon can be many eV wide, and another zero could have counted. Its energy hasn't been tested against measurement.", "The remaining notes are on the crystal's structure and ground state.", "r²SCAN puts the magnetic metals Cr, Fe and Co too low in energy beside many of their compounds, so one that has been made can seem unstable, most of all where that element is among its competing phases.", "r²SCAN can give a metal moments that are too large, or that the real one lacks, and can choose the wrong order."], "structure": {"cell": {"a": 4.858, "c": 4.728}, "sites": [["Mo", "4j", 0.253, 0, 0], ["Cr", "2f", 0.5, 0.5, 0.25], ["Si", "2c", 0, 0.5, 0]], "relaxed_in": "r²SCAN", "starting_structure": "a calculated one from the Open Quantum Materials Database"}, "values": {"unscreened_plasma_energy_of_free_electrons_eV": 4.58, "polarisation_of_plasmon_and_onset": "none, as they are those of the mean ε", "lowest_plasmon_eV": 22.1, "interband_onset_eV": null, "reflectance_percent": {"450 nm": 55, "550 nm": 61, "633 nm": 59, "650 nm": 59}, "permittivity_at_633_nm": {"ε1": 6.2, "ε2": 33}, "interband_ε2": {"0.5 eV": 73, "0.75 eV": 62, "1 eV": 47, "1.25 eV": 31, "1.5 eV": 27, "2 eV": 33, "3 eV": 22, "5 eV": 12}, "colour_CIELAB": {"L*": 82, "a*": -2, "b*": 4, "C*": 5}, "sunlight_absorbed_by_an_opaque_piece_percent": 39, "daylight_through_a_10_nm_film_percent": 13, "width_of_hyperbolic_range_eV": 0.0, "absorption_of_a_small_sphere_in_water_um2_per_um3": {"400 to 700 nm": 9.7, "700 to 1350 nm": 3.9}, "mean_interband_ε2_from_800_to_2500_nm": 46}, "ground_state": {"method": "r²SCAN", "program": "dft", "energy_above_hull_meV_per_atom": 63, "magnetic_order": "antiferromagnetic"}, "notes_on_the_results": {"notes": ["The mean ε₁ first rises through zero at 1.31 eV, but with an ε₂ of 30 that is too damped to count as a plasmon. The lowest zero that is sharp, or has little loss, is the plasmon at 22.10 eV.", "Up to 8 eV, the mean ε₂ of the transitions between bands has a local peak of 35 at 1.8 eV. It is already over 1 at 0.3 eV, the lowest energy that is looked at, so no onset is given. A clear window, in which it stays under 1 just above the plasmon, is looked for only where the plasmon lies under 5 eV.", "At 633 nm, depending on the polarisation, it reflects 61% across c and 56% along c, a contrast of 5 points.", "The absorption of a small sphere of it in water has no strong, clear peak between 0.5 and 5 eV, but rises to 43 μm² per μm³ by 5 eV. The sphere's plasmon needs ε₁ near −3.5 and a small ε₂.", "From 2.07 eV to 2.36 eV, ε₁ is negative for one polarisation and positive for another, and that is the widest of several such stretches. But to count as hyperbolic it has to be larger in size than ε₂ in both, and no such range is 0.05 eV wide. Within that stretch it comes nearest at 2.20 eV, where ε is −2.2 + 30i across c and 6.3 + 38i along c."]}, "run_times": {"this_property": ["r²SCAN single point with independent-particle optics (8 atoms, 896 k-points, 448-point k-mesh for the optics, 114 bands, k·p interpolation between the k-points, spin-polarised): 3.9 min on 4 vCPUs (Intel Xeon)."]}}